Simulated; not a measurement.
{"formula": "TiCuGa", "space_group": "Imma", "property": "orbital make-up of the electronic states", "method": {"name": "r²SCAN, with Löwdin's projections of the states", "program": "our DFT code", "known_error": "In our tests on 61 crystals, our DFT code and VASP agreed within 0.05 eV on a centre and 1 point on a share nine times in ten, but another choice of orbitals often changes a share by 10 to 60% of itself, and typically moves a centre by 0.1 eV, or by 0.3 for an early metal's d and 0.7 for a metal's p."}, "notes": ["Our DFT code projects the states on free atoms' orbitals, made orthogonal by Löwdin's method, and our own script averages over energy, so counts and shares are approximate.", "A shell's centre is the mean energy of the middle 80% of its filled states, over all its element's atoms, and its marks are the means around their 10% and 90% points. Its count includes its share of the bonds, so a formally empty shell has one too.", "Energies are from the Fermi level, and states are counted down to −12 eV, or −17 for Ti 3d, Ga 4s and Ga 4p. A shell may have gaps between its marks, so its centre is a mean and needn't be a level. Weight in a distant band can pull a mark far out, and the centre too.", "Densities of states are of both spins, and are converged to about 5%, except beside narrow peaks and in dips. Those at the Fermi level are averaged over about 0.1 eV, so beside a steep edge they take in its tail.", "The rest of the states lies in shells that aren't named, such as most elements' outer s, or in no orbital, as between the atoms. Most metals' empty p shells aren't projected on, so their neighbours' counts and shares take in part of that weight.", "The remaining notes are on the crystal's structure and ground state.", "r²SCAN can give a metal moments that are too large, or that the real one lacks, and can choose the wrong order."], "structure": {"cell": {"a": 4.907, "b": 5.041, "c": 6.909}, "sites": [["Ti", "4e", 0, 0.25, 0.6266], ["Cu", "4c", 0.25, 0.25, 0.25], ["Ga", "4a", 0, 0, 0]], "relaxed_in": "r²SCAN", "starting_structure": "a calculated one from the Alexandria database"}, "values": {"filled_shells": {"Ti 3d": {"electrons_per_atom": 2.9, "centre_eV": -1.51, "lower_mark_eV": -4.5, "upper_mark_eV": -0.3}, "Cu 3d": {"electrons_per_atom": 9.7, "centre_eV": -3.58, "lower_mark_eV": -4.6, "upper_mark_eV": -2.4}, "Ga 4s": {"electrons_per_atom": 1.1, "centre_eV": -7.49, "lower_mark_eV": -10.1, "upper_mark_eV": -2.6}, "Ga 4p": {"electrons_per_atom": 2.8, "centre_eV": -3.66, "lower_mark_eV": -7.7, "upper_mark_eV": -0.9}}, "states_at_the_fermi_level_per_eV_per_atom": 0.48, "mean_states_per_eV_per_atom_in_ranges_from_the_fermi_level": {"−1.5 to 0 eV": 0.69, "−0.3 to 0 eV": 0.47, "0 to 0.3 eV": 0.5, "0 to 1.5 eV": 0.61}, "shares_at_the_fermi_level_percent": {"Ti 3d": 62, "Ga 4p": 16, "Cu 3d": 9, "Ga 4s": 2, "the rest": 11}, "states_at_the_fermi_level_per_eV_per_atom_of_its_element": {"Ti 3d": 0.89, "Cu 3d": 0.13, "Ga 4s": 0.033, "Ga 4p": 0.23}}, "ground_state": {"method": "r²SCAN", "program": "our DFT code", "energy_above_hull_meV_per_atom": 0, "magnetic_order": "ferromagnetic"}, "notes_on_the_results": {"notes": ["Within 1.5 eV of the Fermi level the density of states, per eV and atom and averaged over about 0.1 eV, is highest (1.10) at −0.90 eV. It stays above half of that from −1.53 to −0.58 eV, which reaches beyond those 1.5 eV. Within 1.5 eV of the Fermi level it is lowest (0.45) at −0.40 eV."]}, "run_times": {"this_property": ["Our DFT code, r²SCAN single point with density of states (6 atoms, 9×9×9 k-mesh, 16×16×16 k-mesh for the density of states, spin-polarised): 63 s on 16 vCPUs (Intel Xeon)."]}}